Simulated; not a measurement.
{"formula": "MgMoO4·H2O", "space_group": "P-1", "property": "point defect", "of": {"defect": "Ce on Mg's site"}, "method": {"name": "r²SCAN supercell at one k-point, searched from several starting structures in PBEsol, relaxed in VASP, given its energies by single points in our DFT code, corrected for its size, and set against HSE06's band edges", "program": "VASP 6.6.1 for the supercells' structures, with our DFT code for their energies, our DFT code for the band edges and the permittivity, and pydefect 0.10.1 for the correction", "known_error": "Levels of a 4f shell weren't checked against measurement, but in r²SCAN Eu's lay 1.1 and 2.9 eV nearer the valence band, in two crystals, than an empirical model of spectra puts them; formation energies were 0.5 eV off for Schottky and Frenkel pairs, nearly all in halides, and a like calculation of neutral oxygen vacancies was 0.8 eV off. All those tests but the oxygen vacancies' had VASP's energies for the supercells, and not our DFT code's. The cells weren't relaxed again in our DFT code, which would usually change the energies only slightly. A capture's relaxation and emission peak are more sensitive to that."}, "notes": ["Charges from +2 to −2 were calculated, in a supercell of 90 atoms whose images lie 9.8 Å apart. There, at one mean-value k-point, away from Γ, VASP relaxed 23 defect structures with PBEsol, and then, with r²SCAN, the best at each charge that the defect held. A relaxation stops, often at its first step in the second functional, once it is predicted to gain under 4 meV more in the first or 8 meV in the second, and that gain is counted. One that runs out of steps may have up to 50 meV left. The size correction (after Kumagai and Oba) uses a static permittivity of 5.4 to 7.4 by axis.", "Where Ce has a partly filled d or f shell, its levels are less sure, since r²SCAN misplaces such a shell. Spin–orbit coupling is left out, though it is strong in the f shell of Ce.", "The remaining notes are on the crystal's structure and ground state.", "In a wide-gap oxide of Ti, V, Nb, Ta, Mo or W, the gap in r²SCAN is typically 0 to 15% below the measured edge of absorption, by our tests."], "caution": "Some of these results are doubtful; see the notes after them.", "structure": {"cell": {"a": 5.656, "b": 5.832, "c": 6.889, "alpha": 100.8, "beta": 95.12, "gamma": 106.34}, "sites": [["Mg", "2i", 0.1405, 0.2092, 0.1937], ["Mo", "2i", 0.2449, 0.3787, 0.7489], ["O", "2i", 0.1202, 0.1386, 0.8758], ["O", "2i", 0.1428, 0.2687, 0.4944], ["O", "2i", 0.1425, 0.6342, 0.8303], ["O", "2i", 0.4085, 0.0295, 0.2173], ["O", "2i", 0.4243, 0.5292, 0.2066], ["H", "2i", 0.3691, 0.8525, 0.1895], ["H", "2i", 0.424, 0.9057, 0.8126]], "relaxed_in": "r²SCAN", "starting_structure": "a measured one from the Crystallography Open Database"}, "values": {"host_band_gap_eV": 5.69, "stable_charges": [2, 1, 0, -1], "further_charges_may_be_stable": true, "transition_levels": [{"charges": "+2/+1", "above_valence_band_eV": 2.4, "below_conduction_band_eV": 3.29}, {"charges": "+1/0", "above_valence_band_eV": 4.72, "below_conduction_band_eV": 0.97}, {"charges": "0/-1", "above_valence_band_eV": null, "below_conduction_band_eV": null}], "formation_energy_with_fermi_level_at_valence_band_top_eV": {"+2": -4.24, "+1": -1.83, "0": 2.89, "-1": null, "-2": 13.88}, "formation_energy_with_fermi_level_in_mid_gap_eV": 1.01, "growth_for_these_energies": {"favours_the_defect": "most", "chemical_potentials_from_elements_at_0_K_eV": {"Ce": -7.72, "Mg": -4.88}, "in_equilibrium_with": ["H₂ gas at 1000 K and 1 bar", "solid H₂O from the Materials Project", "solid CeO₂ from the Materials Project", "solid Ce₂Mo₃O₁₂ from the Materials Project"]}, "unpaired_electrons": {"+2": 0, "+1": 1, "0": 2, "-1": 3}, "capture_of_a_carrier": {"charge_before": 2, "captures": "electron", "zero_phonon_line_eV": 3.29, "relaxation_energy_eV": null, "mean_phonon_energy_meV": null, "huang_rhys_factor": null, "classical_barrier_to_nonradiative_capture_eV": null, "emission_peak_if_radiative_eV": null, "emission_width_at_300_K_eV": null}}, "ground_state": {"method": "r²SCAN", "program": "our DFT code", "energy_above_hull_meV_per_atom": 0, "magnetic_order": "none"}, "notes_on_the_results": {"notes": ["Those differ slightly, which adds to the error of any difference between the runs, and can by itself fail a check.", "Aligned by the mean electrostatic potential, HSE06's valence-band top lies 0.74 eV below r²SCAN's, and its conduction-band bottom 0.38 eV above r²SCAN's, whose gap is 4.57 eV with the supercell's settings. Unless it is said below, a deep level stays put while those edges move, so its depth changes by that edge's shift.", "The formation energies and levels are from single points in our DFT code with r²SCAN, at the same k-point, on the structures that VASP relaxed: the perfect cell's and the defect's at charges of +2, +1, 0, −1 and −2. The elements' energies are our DFT code's too, as the chemical potentials are. The structures, the spins, the orbitals that decide which states count and the relaxation that follows a capture are VASP's. So are r²SCAN's own gap and band edges above, and the energy by which the perfect crystal traps a carrier, which therefore compares only roughly with the energies here.", "It isn't clear whether one of its orbitals shifts with a band edge from r²SCAN to HSE06, which leaves its acceptor level (between 5.17 and 5.49 eV above the valence-band top) unsettled.", "At a charge of +2, it has 6 O at 2.16 to 2.36 Å, where Mg had 6 O at 2.03 to 2.14 Å. At a charge of +1, with one unpaired electron and 96% of the atoms' spin on one Ce, it has 6 O at 2.25 to 2.41 Å, where Mg had 6 O at 2.03 to 2.14 Å. At a charge of 0, with two unpaired electrons and 80% of the atoms' spin on one Ce and one Mo, it has 6 O at 2.15 to 2.53 Å, where Mg had 6 O at 2.03 to 2.14 Å, and lies 0.3 Å off the site. At a charge of −1, with three unpaired electrons and 87% of the atoms' spin on one Ce and two Mo, it has 6 O at 2.17 to 2.56 Å, where Mg had 6 O at 2.03 to 2.14 Å, and lies 0.3 Å off the site.", "At a charge of +2 the defect can capture an electron from the conduction-band bottom, which frees 3.29 eV. The energy that the atoms then give to phonons is too sensitive to the small forces that were left on the initial structure, so it isn't given, and nor is what follows from it. Any error in HSE06's gap passes into these energies. Transitions within Ce's own d or f shells weren't calculated. The electron is taken from its band's edge, though by this method it first traps itself in this crystal, by 1.00 eV, which would lower the zero-phonon line by as much.", "These numbers aren't settled, and are only for information. With the Fermi level at the valence-band top, the formation energy came out at 8.06 eV at a charge of −1. Counted from the valence-band top, the runs put the level (0/−1) at 5.17 eV.", "H₂ and O₂ are taken as no richer than at 1000 K and 1 bar, and all else is at 0 K. With the Fermi level less than 2.12 eV above the valence-band top its energy is below zero, so it would form until it had pushed the Fermi level back.", "The size correction reaches 1.5 eV, so the energy at a charge of +2 is less sure. Each charge's spin was chosen at a k-point that splits degenerate levels, and in PBEsol unless another came close there, so a higher one may be the true one. Only the nearest neighbours are listed, so longer bonds may be left out. In such a compound of Mo, HSE06's gap may be too wide as well as too narrow, and the levels' depths err with it. The edges' error also passes into the formation energies of charged states, and of those with a shallow or localised carrier."]}, "run_times": {"this_property": ["Our DFT code, r²SCAN single point (18 atoms, 48 k-points): 9 s on 4 vCPUs (AMD EPYC).", "Our DFT code, HSE06 single point with band energies (18 atoms, 30 k-points, bands at 4 k-points): 66 s on 16 vCPUs (AMD EPYC).", "Our DFT code, r²SCAN single point with band energies (18 atoms, 100 k-points, bands at 4 k-points): 9 s on 16 vCPUs (AMD EPYC).", "Our DFT code, r²SCAN DFPT Γ-point phonons, permittivity and Born charges with their ground state (18 atoms, 48 k-points, further k-points of its own for the field's response): 34 s on 16 vCPUs (AMD EPYC).", "pydefect, finite-size charge corrections, 24 runs: 2 to 3 s each on 4 vCPUs (AMD EPYC), summing to 60 s.", "Our DFT code, r²SCAN single point, 4 runs (90 atoms, 1 k-point): from 36 s to 7.2 min (spin-polarised, charged cell) on 4 vCPUs (Intel Xeon), summing to 14 min.", "Our DFT code, r²SCAN single point, 2 runs (90 atoms, 1 k-point, spin-polarised): 2.8 min (charged cell) and 3.2 min on 16 vCPUs (Intel Xeon).", "Its runs, timed or not, include those on the perfect crystal, and any on an element, but not those behind its hull of competing phases."]}}